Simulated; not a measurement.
{"formula": "HfTa2Fe9", "space_group": "R-3m", "property": "plasma frequency and Fermi velocity", "method": {"name": "r²SCAN", "program": "The DFT code and BoltzTraP2 26.3.1", "known_error": "In our tests on 28 metals, its plasma frequencies missed the measured ones by 13% in the median and were mostly too high, most of all in the magnets Fe and FeSn, at 1.7 and 2.6 times the measured."}, "notes": ["BoltzTraP2 interpolated the bands from 1030 irreducible k-points. The sums over the Fermi surface are at 300 K, without spin–orbit coupling. The plasma frequency is Drude's, unscreened. All electrons are taken to have one mean free path λ, which isn't calculated. Correlations that make electrons heavier are left out.", "These are the figures of the magnetic order that is given, and can change much with that order.", "The remaining notes are on the crystal's structure and ground state.", "r²SCAN puts the magnetic metals Cr, Fe and Co too low in energy beside many of their compounds, so one that has been made can seem unstable, most of all where that element is among its competing phases.", "r²SCAN can give a metal moments that are too large, or that the real one lacks, and can choose the wrong order."], "values": {"plasma_frequency_eV": 2.66, "rms_fermi_velocity_1e5_m_per_s": 2.68, "resistivity_times_mean_free_path_1e-16_ohm_m2": 20.0, "lowest_plasma_frequency_eV": 2.21, "highest_plasma_frequency_eV": 2.86, "resistivity_times_mean_free_path_along_best_axis_1e-16_ohm_m2": 17.4, "resistivity_times_mean_free_path_along_worst_axis_1e-16_ohm_m2": 28.4, "spin_polarisation_of_current_percent": -8}, "structure": {"cell": {"a": 4.864, "c": 23.532}, "sites": [["Hf", "3a", 0, 0, 0], ["Ta", "6c", 0, 0, 0.1431], ["Fe", "3b", 0, 0, 0.5], ["Fe", "6c", 0, 0, 0.3331], ["Fe", "18h", 0.1654, 0.8346, 0.2483]], "relaxed_in": "r²SCAN", "starting_structure": "a calculated one from the Alexandria database"}, "ground_state": {"method": "r²SCAN", "program": "dft", "energy_above_hull_meV_per_atom": 37, "magnetic_order": "ferrimagnetic"}, "notes_on_the_results": {"notes": ["The plasma frequency is 2.86 eV in the ab plane and 2.21 along c, with a root mean square of 2.66.", "The resistivity times λ is 17.4 × 10⁻¹⁶ Ω m² in the ab plane and 28.4 along c, with a harmonic mean of 20.0.", "The mean plasma frequency is 1.81 eV for the majority spin and 1.95 eV for the minority spin, which add in squares. In these sums the two spins have 0.23 and 0.28 states per eV and atom, with root-mean-square velocities of 2.70 and 2.65 × 10⁵ m/s. With one relaxation time, the current's spin polarisation is 8%, in favour of the minority spin."]}, "run_times": {"this_property": ["r²SCAN single point with band energies, 10 runs (12 atoms, 500 k-points, spin-polarised): from 9 s (bands at 58 k-points) to 80 s (bands at 320 k-points) on 16 vCPUs (AMD EPYC), summing to 5.0 min.", "BoltzTraP2, band interpolation and Boltzmann transport, 4 runs (12 atoms, 17 bands): from 6 s (58 irreducible k-points) to 12 s (1,030 irreducible k-points) on 4 vCPUs (Intel Xeon), summing to 35 s.", "Together these used 83 vCPU-minutes."]}}